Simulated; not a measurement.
{"formula": "SmDyS2I2", "space_group": "Pmm2", "property": "relaxed structure and formation energy", "method": {"name": "r²SCAN+rVV10", "program": "our DFT code", "known_error": "On layered crystals in our tests, it missed measured formation enthalpies by 0.08 eV per atom and volumes by 1.9% on average. Its competing phases and elements may have used any of our builds. Put on one zero, their energies agreed within 0.13 meV per atom in nine of ten, but about one magnetic run in fifty ended in another state."}, "notes": ["The values with spin–orbit coupling rest on a further run, with no atom moved. All the others leave it out. In our tests on six compounds, our DFT code and VASP differed by 0.01 eV per atom on average in the coupling's effect on the formation energy.", "The hull is built from a list of measured and predicted phases of these elements, in the same method. Most of those were relaxed by a learned potential and then loosely by DFT, which in a few left the potential's cell as it was.", "A label such as S1 counts that element's sites, in the structure's order.", "Our list of phases has no other structure of this formula, so none was compared.", "Sm and Dy are calculated as trivalent, with their 4f electrons held in the core, so those moments and levels are left out. Their PAW files are pslibrary's, regenerated with an added f projector that was set by agreement with VASP.", "Holding 4f in the core leaves false steps in formation energy from one lanthanide to the next. The energy above the hull mostly cancels these steps. A frozen 4f shell overstates the lanthanides' contraction. In our r²SCAN tests against measured cells, insulators' volumes were typically 2% too large with Pr or Nd and 1 to 2% too small with Dy to Tm, against 0.5% too large with Y, La or Lu. Sm's empty 4f level may really lie below the conduction band, and narrow the gap.", "The gap in r²SCAN+rVV10 is usually too narrow, unless a real 4f level lies inside it.", "With spin–orbit coupling a gap in r²SCAN+rVV10 is usually too narrow, so it needn't be nearer the real one than the gap without.", "Its values with spin–orbit coupling are our DFT code's without it, plus the changes that VASP finds in r²SCAN, since our DFT code can't add it with our PAW files that hold 4f electrons in the core."], "values": {"formation_energy_eV_per_atom": -2.065, "energy_above_hull_meV_per_atom": 22, "band_gap_eV": 2.91, "gap_is_direct": false, "least_direct_gap_eV": 2.94, "density_g_per_cm3": 5.02, "volume_Å3_per_atom": 34.8, "magnetic_order_without_4f_moments": "none", "formation_energy_with_spin_orbit_eV_per_atom": -2.05, "band_gap_with_spin_orbit_eV": 2.76, "least_direct_gap_with_spin_orbit_eV": 2.76, "dimensions_of_bonding": 2, "is_polar": true, "nearest_neighbours_Å": {"Dy–S": 2.73, "Sm–S": 2.75, "Dy–I": 3.03, "Sm–I": 3.08}, "neighbours": {"Sm": "4 S (2 at 2.75 and 2 at 2.79 Å) and 2 I at 3.08 Å [SmS₄I₂ octahedron, angles 82 to 98°]", "Dy": "4 S at 2.73 Å and 2 I at 3.03 Å [DyS₄I₂ octahedron, angles 84 to 101°]", "S1": "2 Dy at 2.73 Å and 2 Sm at 2.75 Å", "S2": "2 Dy at 2.73 Å and 2 Sm at 2.79 Å", "I1": "2 Dy at 3.03 Å (88° apart)", "I2": "2 Sm at 3.08 Å (86° apart)"}, "lowest_mixture_of_other_formulas": [{"formula": "SmI3", "space_group": "Cmcm", "share_of_atoms": 0.444, "formation_energy_eV_per_atom": -1.639, "structure_is_by_analogy": true}, {"formula": "Dy2S3", "space_group": "Pnma", "share_of_atoms": 0.278, "formation_energy_eV_per_atom": -2.443, "structure_is_from": "the Materials Project"}, {"formula": "SmDyS3", "space_group": "Pnma", "share_of_atoms": 0.278, "formation_energy_eV_per_atom": -2.448, "structure_is_by_analogy": true}], "energy_above_that_mixture_meV_per_atom": 22}, "structure": {"cell": {"a": 4.219, "b": 5.377, "c": 9.203}, "sites": [["Sm", "1a", 0, 0, 0], ["Dy", "1d", 0.5, 0.5, 0.2491], ["S", "1b", 0, 0.5, 0.0603], ["S", "1c", 0.5, 0, 0.1991], ["I", "1b", 0, 0.5, 0.4861], ["I", "1c", 0.5, 0, 0.7554]], "relaxed_in": "r²SCAN+rVV10", "before_relaxation": {"source": "a calculated one from the Open Quantum Materials Database", "space_group": "Pmm2", "cell": {"a": 4.245, "b": 5.427, "c": 9.614}, "sites": [["Sm", "1a", 0, 0, 0], ["Dy", "1d", 0.5, 0.5, 0.2383], ["S", "1b", 0, 0.5, 0.0569], ["S", "1c", 0.5, 0, 0.1908], ["I", "1b", 0, 0.5, 0.4678], ["I", "1c", 0.5, 0, 0.7631]]}}, "notes_on_the_results": {"notes": ["DFT reaches this structure both by itself and after a learned potential has taken the relaxation's first steps. No distortion of lower symmetry was looked for, except any that an order of spins or orbitals brings, so the crystal may be unstable against one.", "Through its 4 S and 2 I, Sm shares edges with 2 Sm and 4 Dy, and corners with 2 Sm (Sm–S–Sm 157°). Through its 4 S and 2 I, Dy shares edges with 4 Sm and 2 Dy, and corners with 2 Dy (Dy–S–Dy 161°).", "The strongest bonds, judged by their lengths, form layers, and the shortest contact between those is I–I at 4.22 Å.", "The formation energy is relative to rhombohedral Sm, hcp Dy (taken without spin, though weak 5d moments would lower that metal by about 20 meV per atom in r²SCAN with 4f frozen), orthorhombic S₈ and solid I₂.", "No moments survive from a start with parallel spins.", "The band gap is indirect, from a point near k = (0, 0.39, 0.5) to Γ. The least direct gap lies at Γ. Here k is in the reciprocal axes of the conventional cell.", "In VASP's r²SCAN, the gap with spin–orbit coupling is 2.80 eV, against 2.95 eV without it. Its band edges weren't searched for again with spin–orbit coupling, so its gap with that may be too wide."]}, "run_times": {"relaxation_and_ground_state": ["The learned potential PET-OMat, first guess at the structure, which DFT may not use (6 atoms): 11 s on 4 vCPUs (AMD EPYC).", "Our DFT code, r²SCAN+rVV10 single point, 2 runs (6 atoms, 48 k-points, spin-polarised): 29 s each on 4 vCPUs (Intel Xeon).", "Our DFT code, r²SCAN+rVV10 relaxation, 4 runs (6 atoms): from 16 s (48 k-points, 2 steps) to 32 s (48 k-points, 8 steps) on 4 vCPUs (Intel Xeon), summing to 87 s.", "Our DFT code, r²SCAN+rVV10 relaxation (6 atoms, 180 k-points, 2 steps): 13 s on 16 vCPUs (Intel Xeon).", "Our DFT code, r²SCAN+rVV10 single point with band energies, 3 runs (6 atoms, 48 k-points): from 12 s (bands at 10 k-points) to 21 s (bands at 30 k-points) on 4 vCPUs (Intel Xeon), summing to 52 s."]}}